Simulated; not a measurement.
{"formula": "C8H4O4Sn", "space_group": "C2", "property": "piezoelectric response", "method": {"name": "r²SCAN+rVV10, from the Berry phases and stresses of strained cells, the Born charges and the vibrations at Γ, at 0 K, with the response to a field in r²SCAN", "program": "dft", "known_error": "In our tests of r²SCAN on three crystals like wurtzite, d₃₃ was 2 to 20% from the measured one, and a soft crystal's coefficients, or those whose electrons' and atoms' parts largely cancel, can be much further off."}, "notes": ["The H nuclei's zero-point motion is left out, and can change the response greatly where a hydrogen bond is short or a group of atoms turns easily.", "The coefficients are the independent ones of one domain, in Voigt's notation, with x along a and y in the plane of a and b. e is for a held strain, and d for a free crystal. Both change sign in the inverted crystal.", "The values leave out spin–orbit coupling.", "The remaining notes are on the crystal's structure and ground state.", "The gap in r²SCAN+rVV10 is typically 20 to 30% too narrow, by our tests."], "caution": "Some of these results are doubtful; see the notes after them.", "values": {"largest_longitudinal_e_C_per_m2": 0.22, "largest_longitudinal_d_pC_per_N": 12.1, "largest_shear_d_pC_per_N": null, "size_of_hydrostatic_d_pC_per_N": null, "largest_longitudinal_g_mV_m_per_N": 239, "largest_thickness_coupling_k2_percent": 2.8, "largest_shear_thickness_coupling_k2_percent": 3.9, "largest_clamped_film_e31f_C_per_m2": 0.19, "largest_harvesting_figure_GPa": 0.87, "e_C_per_m2": {"e14": -0.05, "e16": 0.14, "e21": 0.21, "e22": 0.12, "e23": -0.04, "e25": 0.0, "e34": -0.07, "e36": -0.06}, "d_pC_per_N": null, "elastic_constants_GPa": {"C11": 61.3, "C12": 10.6, "C13": 12.0, "C22": 20.1, "C23": 12.4, "C33": 18.5, "C44": 10.3, "C55": 8.2, "C66": 8.2, "C15": 4.2, "C25": -0.6, "C35": -0.2, "C46": -2.0}}, "structure": {"cell": {"a": 14.114, "b": 4.783, "c": 12.671, "beta": 118.56}, "sites": [["Sn", "4c", 0.1362, -0.0147, 0.045], ["H", "4c", 0.0849, 0.0389, 0.6417], ["H", "4c", 0.0999, 0.2273, 0.473], ["H", "4c", 0.2079, 0.6442, 0.296], ["H", "4c", 0.247, 0.0349, 0.4395], ["C", "4c", 0.0199, 0.3993, 0.1557], ["C", "4c", 0.02, 0.9506, 0.6536], ["C", "4c", 0.0401, 0.6277, 0.244], ["C", "4c", 0.0428, 0.739, 0.7377], ["C", "4c", 0.0839, 0.057, 0.4101], ["C", "4c", 0.1445, 0.7332, 0.3102], ["C", "4c", 0.1572, 0.6424, 0.8043], ["C", "4c", 0.1663, 0.9492, 0.3916], ["O", "4c", 0.0736, 0.2927, 0.8946], ["O", "4c", 0.0969, 0.3326, 0.1366], ["O", "4c", 0.1935, 0.4832, 0.7549], ["O", "4c", 0.2189, 0.742, 0.9101]], "relaxed_in": "r²SCAN+rVV10", "starting_structure": "a measured one from the Crystallography Open Database"}, "ground_state": {"method": "r²SCAN+rVV10", "program": "dft", "energy_above_hull_meV_per_atom": 233, "magnetic_order": "none"}, "notes_on_the_results": {"notes": ["Strain coefficients, for a free crystal, as calculated but too unsure to count: d₁₄ = −1.1, d₁₆ = 17.0, d₂₁ = 4.0, d₂₂ = 11.3, d₂₃ = −12.4, d₂₅ = −1.6, d₃₄ = −8.5 and d₃₆ = −8.9 pC/N.", "The longitudinal e is largest in size along (x, y, z) = (−0.75, 0.66, 0.11), at +0.22 C/m². Of that, −0.03 comes from the electrons with the atoms held, and +0.25 from the atoms' shifts, which follow the vibration at 116 cm⁻¹ (50% C, 23% Sn and 20% O, by kinetic energy).", "A plate's most nearly longitudinal thickness vibration has a coupling k² of up to 2.8%, with the plate's normal along (x, y, z) = (−0.52, 0.85, 0.08). Along it, the static permittivity with the cell held is 5.6, and the stiffness against stretching is 26 GPa. A shear thickness vibration's k² is up to 3.9%, with the normal along (x, y, z) = (−0.99, 0.00, 0.16). Its motion is along (x, y, z) = (0.00, 1.00, 0.00), with an e of 0.15 C/m² in size and a stiffness at zero field of 8.9 GPa. The static permittivity along that normal is 7.2.", "In a film that its substrate holds in the plane, the transverse coefficient e₃₁,f, which is the charge on its faces for a stretch in the plane, is up to 0.19 C/m² in size, with the film's normal along (x, y, z) = (0.03, 0.69, 0.73). With that normal, e₃₁,f is +0.19 C/m² for a stretch along (x, y, z) = (0.95, −0.24, 0.19), against +0.08 for one across that. Of the +0.19, +0.19 comes from the electrons with the atoms held, and 0.00 from the atoms' shifts. The harvesting figure e₃₁,f²/ε is up to 0.87 GPa, with the normal along (x, y, z) = (0.03, 0.67, 0.74), where the film's relative permittivity is 4.9.", "The strain coefficients d are too unsure to count one by one, since together they would change by more than a quarter with C₁₁, C₂₂, … C₆₆ each 1 GPa stiffer and the vibrations stiffer by their likely error. Most of that change comes from the vibrations, the lowest of which is at 49 cm⁻¹. So stiffened, the largest shear coefficient would be 15.1 pC/N. The largest longitudinal d is less sensitive, and is 12.1 pC/N in size, with the field along (x, y, z) = (−0.55, 0.83, 0.07). A plate's largest voltage coefficient g is less sensitive, and is 239 mV m/N in size, with the field along b. The hydrostatic coefficient is too unsure to count as a result, since a small error in the forces would change it by more than a quarter. For a field along the polar axis, in whichever sense gives the larger result, the least of the three principal strain coefficients is −11.3 pC/N.", "Those oversensitive figures came out as follows: the largest shear coefficient 21.4 pC/N and the hydrostatic coefficient 2.9 pC/N."]}, "run_times": {"this_property": ["r²SCAN+rVV10 finite-difference Γ-point phonons with their ground state (34 atoms, 48 k-points): 7.3 min on 16 vCPUs (AMD EPYC).", "r²SCAN DFPT permittivity and Born charges with their ground state (34 atoms, 48 k-points, further k-points of its own for the field's response): 14 s on 16 vCPUs (AMD EPYC).", "r²SCAN+rVV10 single point with Berry-phase polarisation, 9 runs (34 atoms, 6×6×6 k-mesh): 19 to 64 s each on 16 vCPUs, summing to 5.3 min.", "Together these used 3.4 vCPU-hours."]}}